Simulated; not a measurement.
{"formula": "Ba2GeSe4", "space_group": "P2_1/m", "property": "quasiparticle band gap", "method": {"name": "G₀W₀ from r²SCAN, without phonons or spin–orbit coupling, but for the values that name the coupling", "program": "dft", "known_error": "In our tests on 44 semiconductors without heavy atoms, none an oxide, G₀W₀ from r²SCAN missed the measured band gap by 0.15 eV on average, and was more often too wide."}, "notes": ["For the gap with spin–orbit coupling, each band edge is moved as the coupling moves it in r²SCAN.", "Excitons absorb light below this gap: by some tens of meV in a covalent semiconductor, by up to several tenths of an eV in an oxide, and by 1 to 4 eV where molecular ions or separate groups, such as NO₂⁻ or VO₄³⁻, hold them.", "The DFT code gives the quasiparticle levels, and our own scripts extrapolate them in plane waves and k-points and interpolate them onto a denser mesh of k-points."], "structure": {"cell": {"a": 7.001, "b": 7.081, "c": 9.173, "beta": 109.15}, "sites": [["Ba", "2e", 0.2135, 0.25, 0.0463], ["Ba", "2e", 0.2852, 0.25, 0.577], ["Ge", "2e", 0.7934, 0.25, 0.2111], ["Se", "2e", 0.5866, 0.25, 0.3681], ["Se", "2e", 0.6311, 0.25, 0.9409], ["Se", "4f", 0.0114, 0.5097, 0.2735]], "relaxed_in": "r²SCAN+rVV10", "starting_structure": "a measured one from the Crystallography Open Database"}, "values": {"band_gap_eV": 2.94, "gap_type": "direct", "valence_top_at": "Γ", "conduction_bottom_at": "Γ", "least_direct_gap_eV": 2.94, "numerical_error_eV": 0.05, "quasiparticle_weight_at_valence_top": 0.78, "quasiparticle_weight_at_conduction_bottom": 0.8, "gap_between_the_same_states_in_r²SCAN_eV": 1.85, "gap_between_the_same_states_with_bare_exchange_eV": 7.8, "band_gap_with_spin_orbit_eV": 2.89, "least_direct_gap_with_spin_orbit_eV": 2.89}, "ground_state": {"method": "r²SCAN+rVV10", "program": "dft", "energy_above_hull_meV_per_atom": 0, "band_gap_eV": 1.81, "magnetic_order": "none"}, "notes_on_the_results": {"notes": ["G₀W₀ starts from r²SCAN without rVV10, whose gap on this structure is 1.85 eV.", "On 16 k-points, with the screening and the empty bands cut off at 100 eV, G₀W₀'s gap is an unconverged 2.88 eV. Extrapolating the mesh, from 8 and 16 points, changes that by +0.01 eV. Extrapolating the basis, by runs with harder PAW files and cutoffs of up to 260 eV on a coarser mesh, and by a remainder that is fitted to higher cutoffs in small cells, changes it by +0.06 eV. The numerical error is about ±0.05 eV, mostly from the basis."]}, "run_times": {"this_property": ["G₀W₀@r²SCAN quasiparticle energies with their ground state, 3 runs (14 atoms): from 23 s (8 k-points, 1,073 bands, 100 eV screening cutoff) to 38 s (16 k-points, 1,073 bands, 100 eV screening cutoff) on 16 vCPUs (AMD EPYC), summing to 97 s.", "G₀W₀@r²SCAN quasiparticle energies with their ground state, 2 runs (14 atoms, 2 k-points): 26 s (1,073 bands, 100 eV screening cutoff) and 76 s (1,147 bands, 105 eV screening cutoff) on 4 vCPUs (AMD EPYC).", "G₀W₀@r²SCAN quasiparticle energies with their ground state (14 atoms, 2 k-points, 4,187 bands, 260 eV screening cutoff): 69 s on 60 vCPUs (Intel Xeon).", "r²SCAN+rVV10 single point with band energies (14 atoms, 24 k-points, bands at 4 k-points): 17 s on 4 vCPUs (AMD EPYC).", "r²SCAN single point (14 atoms, 24 k-points): 10 s on 4 vCPUs (AMD EPYC).", "r²SCAN single point (14 atoms, 96 k-points): 13 s on 16 vCPUs (AMD EPYC).", "r²SCAN single point with band energies (14 atoms, 24 k-points, bands at 75 k-points): 16 s on 16 vCPUs (AMD EPYC).", "r²SCAN single point with band energies (14 atoms, 24 k-points, bands at 5 k-points): 8 s on 4 vCPUs (AMD EPYC).", "r²SCAN+SOC single point with band energies (14 atoms, 24 k-points, with a search for the band edges over many further k-points): 25 s on 16 vCPUs (AMD EPYC).", "Together these used 2.0 vCPU-hours."]}}